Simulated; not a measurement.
{"formula": "Zr4CuO2", "space_group": "Cmcm", "property": "surface energy and work function", "of": {"face": "(1 3 0)", "termination": "Cu, with Zr at 0.14 Å beneath it as cut"}, "method": {"name": "r²SCAN on a slab", "program": "dft", "known_error": "In our r²SCAN tests, work functions were 0.2 eV too low on average and up to 0.7 (37 faces of 16 crystals), and five elements' mean surface energies within 21% of measurement; compounds' are untested."}, "notes": ["The surface stress is rough: in our test on one face of a metal, it went from 0.8 to 1.9 N/m with the mesh and the thickness.", "The slab is bare and stoichiometric. A learned potential (PET-OMat) chose its cut and starting positions, from which r²SCAN relaxed it. A reconstruction may have been missed, and no other thickness was tried.", "The remaining notes are on the crystal's structure and ground state.", "r²SCAN binds monovalent Cu in oxides too weakly against divalent Cu and the metal, by about 0.1 eV for each Cu atom in our test against measurement. So it makes Cu₂O unstable against CuO and Cu, though the real one is stable."], "values": {"surface_energy_J_per_m2": 1.62, "work_function_eV": 3.37, "tensile_surface_stress_averaged_over_directions_N_per_m": 2.3, "outer_atoms_move_out_from_slab_middle_A": {"Cu": 0.04}}, "structure": {"cell": {"a": 3.395, "b": 11.008, "c": 11.356}, "sites": [["Zr", "4a", 0, 0, 0], ["Zr", "4c", 0, 0.4328, 0.25], ["Zr", "8f", 0, 0.2627, 0.6076], ["Cu", "4c", 0, 0.1177, 0.25], ["O", "8f", 0, 0.3752, 0.0635]], "relaxed_in": "r²SCAN", "starting_structure": "a calculated one from the Alexandria database", "slab": {"atoms": 70, "thickness_A": 12.5, "surface_cell": {"a": 7.5, "b": 11.36, "gamma": 90.0}}}, "ground_state": {"method": "r²SCAN", "program": "dft", "energy_above_hull_meV_per_atom": 52, "magnetic_order": "none"}, "notes_on_the_results": {"notes": ["The cut breaks 30.5 Zr–Zr (2.99 to 3.39 Å), 9.4 Zr–O (2.30 to 2.33 Å) and 7.0 Zr–Cu (2.65 to 2.69 Å) bonds per nm², for the two new faces together."]}, "run_times": {"this_property": ["The learned potential PET-OMat, first guess at the structure, which DFT may not use (14 atoms): 11 s on 4 vCPUs (AMD EPYC).", "The learned potential PET-OMat, screening and relaxations of candidate slabs, 3 runs (at most 112 atoms): from 44 s (1 face) to 6.4 min (14 faces) on 16 vCPUs (AMD EPYC), summing to 7.9 min.", "r²SCAN relaxation in a fixed cell (70 atoms, 20 k-points, cell with vacuum, 7 steps): 2.4 min on 16 vCPUs (AMD EPYC).", "r²SCAN relaxation in a fixed cell (14 atoms, 121 k-points, cell with vacuum, 6 steps): 4 s on one H100 GPU.", "r²SCAN single point (70 atoms, 40 k-points, cell with vacuum): 5 s on one H100 GPU.", "r²SCAN single point, 2 runs (14 atoms): 70 s (1,080 k-points) and 2.4 min (256 k-points, cell with vacuum) on 4 vCPUs (Intel Xeon).", "r²SCAN single point (14 atoms, 1,536 k-points): 22 s on 16 vCPUs (AMD EPYC).", "r²SCAN relaxation in a fixed cell, 2 runs (cell with vacuum): 62 s (28 atoms, 44 k-points, 7 steps) and 3.0 min (98 atoms, 16 k-points, 6 steps) on 16 vCPUs (AMD EPYC).", "r²SCAN single point, 4 runs: from 34 s (28 atoms, 80 k-points, cell with vacuum) to 90 s (14 atoms, 975 k-points) on 16 vCPUs (AMD EPYC), summing to 4.4 min.", "Together these used 5.3 vCPU-hours and 9 s of an H100.", "These runs were for 4 cuts of its faces together."]}}